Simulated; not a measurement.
{"formula": "NdIr2", "space_group": "Fd-3m", "property": "relaxed structure and ground state", "method": {"name": "r²SCAN0", "program": "our DFT code", "in_general": "The crystal is relaxed with density functional theory in our DFT code, a plane-wave PAW code, using r²SCAN0, a hybrid of r²SCAN with a quarter of exact exchange, with spin. DFT starts from a learned potential's guess (PET-MAD or PET-OMat) where that lies near the starting structure, and from the starting structure too where the guess goes far. A few collinear magnetic orders are tried wherever a moment survives, and the relaxation keeps the starting symmetry unless such an order lowers it. All this is at 0 K, for perfectly ordered crystals, without zero-point energy, spin–orbit coupling, a Hubbard U or long-range dispersion forces. Here r²SCAN relaxes each crystal first and searches its magnetic orders. r²SCAN0 then relaxes it again on a coarser k-mesh, and its energy is corrected to the usual mesh by the change that r²SCAN shows between the two. In HSE06, where we tested it, that leaves an error of about 2 meV per atom in an insulator, and up to 20 in a metal. Where both functionals give a crystal no moments and a gap of over 0.15 eV, and r²SCAN shows that the coarser mesh displaces its structure, that is corrected in the same way.", "caveats": ["Holding 4f in the core can leave false steps in formation energy against La and Lu, which keep it in the valence. We haven't measured them in r²SCAN0. A frozen 4f shell overstates the lanthanides' contraction. In our r²SCAN tests against measured cells, insulators' volumes were typically 2% too large with Pr or Nd and 1 to 2% too small with Dy to Tm, against 0.5% too large with Y, La or Lu.", "Our PAW files hold the 4f electrons of Nd in the core, as those of a trivalent ion, so its 4f moments and levels are left out unless a method treats that shell by name."]}, "notes": ["Nd is calculated as trivalent, with its 4f electrons held in the core, so their moment and levels are left out. Its PAW file is pslibrary's, regenerated by Quantum ESPRESSO 7.5's atomic code with an added f projector that was set by agreement with VASP.", "Holding 4f in the core can leave false steps in formation energy against La and Lu, which keep it in the valence. We haven't measured them in r²SCAN0. A frozen 4f shell overstates the lanthanides' contraction. In our r²SCAN tests against measured cells, insulators' volumes were typically 2% too large with Pr or Nd and 1 to 2% too small with Dy to Tm, against 0.5% too large with Y, La or Lu.", "r²SCAN0 began from r²SCAN's result, and ran on a coarser k-mesh. Its energy is corrected to the usual mesh by the change that r²SCAN shows between the two, which in a metal leaves it uncertain by 5 to 20 meV per atom."], "values": {"volume_Å3_per_atom": 18.3, "density_g_per_cm3": 15.99, "formation_energy_eV_per_atom": -0.884, "band_gap_eV": 0.0, "magnetic_order_without_4f_moments": "none"}, "structure": {"origin_choice": 2, "cell": {"a": 7.602}, "sites": [["Nd", "8a", 0.125, 0.125, 0.125], ["Ir", "16d", 0.5, 0.5, 0.5]], "relaxed_in": "r²SCAN0", "starting_structure": "a measured one from the Crystallography Open Database", "before_relaxation": {"space_group": "Fd-3m", "origin_choice": 2, "cell": {"a": 7.605}, "sites": [["Nd", "8a", 0.125, 0.125, 0.125], ["Ir", "16d", 0.5, 0.5, 0.5]]}}, "measured": ["Measured at an unlisted temperature: a = 7.605 Å (Lawrence et al., Physical Review B 29, 568, 1984; COD 1538594). The relaxed volume is 0.1% smaller."], "notes_on_the_results": {"notes": ["Relaxed NdIr₂: space group Fd-3m, 6 atoms in the primitive cell, 18.30 Å³ per atom, 15.99 g/cm³", "Neighbours: Nd has 12 Ir at 3.15 Å and 4 Nd at 3.29 Å. Ir has 6 Ir at 2.69 Å and 6 Nd at 3.15 Å [icosahedron].", "Formation energy: −0.884 eV per atom, from double hcp Nd (space group P6_3/mmc) and fcc Ir (space group Fm-3m).", "Magnetism: no moments. Nd's 4f moment is left out, since its 4f electrons are held in the core. No lower state with moments came from a search in r²SCAN, or from a start with high spins in r²SCAN0.", "r²SCAN had relaxed the crystal to 18.64 Å³ per atom.", "Band gap (r²SCAN0): none, so it is a metal."]}, "run_times": {"this_calculation": ["Our DFT code, r²SCAN single point, 7 runs (6 atoms): from 3 s (5×5×5 k-mesh) to 5 s (7×7×7 k-mesh, spin-polarised, light settings) on 4 vCPUs (AMD EPYC), summing to 30 s.", "Our DFT code, r²SCAN relaxation (6 atoms, 7×7×7 k-mesh, 4 steps): 5 s on 4 vCPUs (AMD EPYC).", "Our DFT code, r²SCAN0 single point, 3 runs (6 atoms, 5×5×5 k-mesh): from 17 s to 60 s (spin-polarised) on 16 vCPUs (AMD EPYC), summing to 2.2 min.", "Our DFT code, r²SCAN0 relaxation (6 atoms, 5×5×5 k-mesh, 5 steps): 69 s on 16 vCPUs (AMD EPYC).", "Together these used 56 vCPU-minutes."]}}